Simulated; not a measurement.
{"formula": "Hf6CO", "space_group": "P-31c", "property": "core-level shift in X-ray photoemission", "of": {"line": "O 1s", "reference": "IrO₂, in space group 136"}, "method": {"name": "r²SCAN without spin–orbit coupling, with a core electron lifted to the Fermi level on one atom in a supercell of 48 atoms, and the valence electrons relaxed (ΔSCF). Our own script subtracts the reference crystal's result", "program": "VASP 6.6.1", "known_error": "In our tests on 43 lines of metals it missed the measured shifts by 0.3 eV on average, and Pd's and Pt's in intermetallics were about 0.6 too high."}, "notes": ["A positive shift is a higher binding energy than the reference's. The initial-state part is from the level's depth in the ground state, and the screening part is positive where the hole is screened less well than in the reference. Satellites, vibrations and surfaces are left out.", "The level's depth is from the crystal's own cell, and the screening part from two runs of the supercell with the same settings, with the hole and without. There the hole's atom is a species of its own, and the others may have softer PAW files.", "The reference was calculated at its measured structure."], "values": {"binding_energy_from_the_fermi_level_eV": 531.78, "binding_energy_shift_eV": 1.78, "initial_state_part_eV": 1.2, "screening_part_eV": 0.58, "counted_from": "the Fermi level", "reference_counted_from": "the Fermi level"}, "structure": {"cell": {"a": 5.595, "c": 10.437}, "sites": [["Hf", "12i", 0.0093, 0.3307, 0.1236], ["C", "2b", 0, 0, 0], ["O", "2c", "1/3", "2/3", 0.25]], "relaxed_in": "r²SCAN", "starting_structure": "a calculated one from the Alexandria database"}, "ground_state": {"method": "r²SCAN", "program": "our DFT code", "energy_above_hull_meV_per_atom": 43, "magnetic_order": "none"}, "run_times": {"this_property": ["VASP, r²SCAN ground state with its core levels, 2 runs: 61 s (6 atoms, 1,408 k-points) and 3.9 min (16 atoms, 405 k-points) on 16 vCPUs (AMD EPYC).", "VASP, r²SCAN ΔSCF core-level binding energy from a ground state and a core-hole run, 2 runs (48 atoms): 6.6 min (36 k-points) and 15 min (75 k-points) on 16 vCPUs.", "Together these used 7.0 vCPU-hours.", "Its runs, timed or not, include those on its reference."]}}